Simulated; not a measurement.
{"formula": "Sc3PdGa3", "space_group": "C2/m", "property": "relaxed structure and formation energy", "method": {"name": "r²SCAN", "program": "dft", "known_error": "On alloys and other crystals with few anions or none in our tests, it missed measured formation enthalpies by 0.05 eV per atom and volumes by 1.5% on average. Its competing phases and elements may have used any of our builds. Put on one zero, their energies agreed within 0.13 meV per atom in nine of ten, but about one magnetic run in fifty ended in another state."}, "notes": ["A learned potential took the relaxation's first steps, and DFT finished it. No distortion of lower symmetry was looked for, except any that an order of spins or orbitals brings, so the crystal may be unstable against one.", "The hull is built from a list of measured and predicted phases of these elements, in the same method. Most of those were relaxed by a learned potential and then loosely by DFT, which in a few left the potential's cell as it was.", "In our tests the cohesive energies of 22 transition metals missed by 0.4 eV per atom on average, and a compound carries its elements' errors in proportion.", "The states at the Fermi level are averaged over about 0.1 eV.", "A label such as Sc1 counts that element's sites, in the structure's order.", "The formation energy is relative to hcp Sc (ferromagnetic in r²SCAN, unlike the real metal; the moments lower that metal by about 40 meV per Sc atom), fcc Pd (ferromagnetic in r²SCAN, unlike the real metal; the moments lower that metal by about 10 meV per Pd atom) and α-Ga.", "Our list of phases has no other structure of this formula, so none was compared."], "structure": {"cell": {"a": 10.135, "b": 4.126, "c": 13.443, "beta": 108.92}, "sites": [["Sc", "4i", 0.0281, 0, 0.38], ["Sc", "4i", 0.105, 0, 0.9255], ["Sc", "4i", 0.2305, 0, 0.2287], ["Pd", "4i", 0.2601, 0, 0.6128], ["Ga", "4i", 0.3682, 0, 0.4585], ["Ga", "4i", 0.3872, 0, 0.9245], ["Ga", "4i", 0.4833, 0, 0.7718]], "relaxed_in": "r²SCAN", "before_relaxation": {"source": "a calculated one from the Alexandria database", "space_group": "C2/m", "cell": {"a": 10.211, "b": 4.147, "c": 13.455, "beta": 108.83}, "sites": [["Sc", "4i", 0.0246, 0, 0.3787], ["Sc", "4i", 0.1062, 0, 0.9259], ["Sc", "4i", 0.2292, 0, 0.228], ["Pd", "4i", 0.2615, 0, 0.6141], ["Ga", "4i", 0.3683, 0, 0.4588], ["Ga", "4i", 0.3862, 0, 0.9247], ["Ga", "4i", 0.4866, 0, 0.7723]]}}, "values": {"formation_energy_eV_per_atom": -0.758, "energy_above_hull_meV_per_atom": 15, "cohesive_energy_eV_per_atom": 4.29, "band_gap_eV": 0.0, "states_at_fermi_level_per_eV_per_atom": 0.49, "unenhanced_sommerfeld_coefficient_mJ_per_K2_per_mol_of_atoms": 1.14, "density_g_per_cm3": 5.63, "volume_Å3_per_atom": 18.99, "magnetic_order": "none", "dimensions_of_bonding": 3, "is_polar": false, "nearest_neighbours_Å": {"Pd–Ga": 2.46, "Ga–Ga": 2.52, "Sc–Ga": 2.86}, "neighbours": {"Sc1": "7 Ga at 2.88 to 3.26 Å, 4 Pd (1 at 2.95, 2 at 2.96 and 1 at 3.25 Å) and 4 Sc (1 at 3.32, 1 at 3.45 and 2 at 3.68 Å)", "Sc2": "7 Ga at 2.86 to 3.02 Å and 6 Sc (2 at 3.36, 2 at 3.62 and 2 at 3.68 Å)", "Sc3": "6 Ga at 2.89 to 2.99 Å, 2 Pd at 2.95 Å and 6 Sc (1 at 3.32, 1 at 3.36 and 4 at 3.68 Å)", "Pd": "4 Ga (2 at 2.46, 1 at 2.56 and 1 at 2.64 Å) and 6 Sc (3 at 2.95, 2 at 2.96 and 1 at 3.25 Å)", "Ga1": "3 Pd (2 at 2.46 and 1 at 2.64 Å), 1 Ga at 2.54 Å and 6 Sc at 2.93 to 3.26 Å", "Ga2": "2 Ga at 2.52 and 2.54 Å (99° apart) and 7 Sc at 2.86 to 3.02 Å", "Ga3": "1 Ga at 2.54 Å, 1 Pd at 2.56 Å (Ga–Ga–Pd 102°) and 7 Sc (2 at 2.88, 3 at 2.90 and 2 at 2.99 Å)"}, "shortest_distances_of_other_pairs_Å": {"Pd–Pd": 3.62}, "lowest_mixture_of_other_formulas": [{"formula": "ScGa", "space_group": "Cmcm", "share_of_atoms": 0.571, "formation_energy_eV_per_atom": -0.683, "structure_is_from": "the Materials Project"}, {"formula": "ScPdGa", "space_group": "Pnma", "share_of_atoms": 0.429, "formation_energy_eV_per_atom": -0.892, "structure_is_from": "the Materials Project"}], "energy_above_that_mixture_meV_per_atom": 15}, "notes_on_the_results": {"notes": ["The relaxed crystal is itself among the listed phases, one from Alexandria.", "No lower state came from starting with parallel or opposed spins."]}, "run_times": {"relaxation_and_ground_state": ["The learned potential PET-MAD, first guess at the structure, which DFT may not use (14 atoms): 11 s on 4 vCPUs (Intel Xeon).", "r²SCAN single point, 12 runs (14 atoms): from 18 s (144 k-points, light settings) to 77 s (144 k-points, spin-polarised, light settings) on 4 vCPUs, summing to 9.5 min.", "r²SCAN relaxation (14 atoms, 144 k-points, 6 steps): 31 s on 4 vCPUs (Intel Xeon 6975P-C).", "r²SCAN single point with band energies (14 atoms, 200 k-points, bands at 253 k-points): 70 s on 4 vCPUs (Intel Xeon 6975P-C).", "Together these used 45 vCPU-minutes."]}}